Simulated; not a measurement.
{"formula": "SrCa2Sb2", "space_group": "P-3m1", "property": "electric field gradients and quadrupole couplings", "method": {"name": "r²SCAN+rVV10", "program": "dft", "known_error": "In our tests on 74 crystals, 83 quadrupole couplings of various elements lay typically 10% from the measured ones, and within 25% four times in five, though small ones can be far off."}, "notes": ["The gradients are for atoms at rest. Vzz is the tensor's principal value of largest size. A coupling is the size of eQVzz/h, for the isotope's tabulated quadrupole moment Q (Stone, IAEA, INDC(NDS)-0833, 2021).", "Spin–orbit coupling is left out, which can move the gradients at and beside Sb. In our tests it moved some heavy elements' by next to nothing, and Bi's in Bi₂Se₃ by over half.", "The remaining notes are on the crystal's structure and ground state.", "The gap in r²SCAN+rVV10 is typically 20 to 30% too narrow, by our tests."], "values": {"sites": {"Sr": {"Vzz_1e21_V_per_m2": 0.37, "asymmetry": 0.0, "isotope": "87Sr", "quadrupole_coupling_size_MHz": 2.71, "highest_NQR_line_MHz": 0.452}, "Ca": {"Vzz_1e21_V_per_m2": 0.81, "asymmetry": 0.0, "isotope": "43Ca", "quadrupole_coupling_size_MHz": 0.801, "highest_NQR_line_MHz": 0.172}, "Sb": {"Vzz_1e21_V_per_m2": 2.25, "asymmetry": 0.0, "Vzz_axis": "along c (towards a neighbouring Ca)", "isotope": "121Sb", "quadrupole_coupling_size_MHz": 29.5, "highest_NQR_line_MHz": 8.84}}}, "structure": {"cell": {"a": 5.117, "c": 7.925}, "sites": [["Sr", "1a", 0, 0, 0], ["Ca", "2d", "1/3", "2/3", 0.3538], ["Sb", "2d", "1/3", "2/3", 0.7624]], "relaxed_in": "r²SCAN+rVV10", "starting_structure": "a calculated one, made by putting other elements into a structure from the Materials Project or the Crystallography Open Database and relaxing it with the learned potential PET-OMat"}, "ground_state": {"method": "r²SCAN+rVV10", "program": "dft", "energy_above_hull_meV_per_atom": 0, "magnetic_order": "none"}, "notes_on_the_results": {"notes": ["By Löwdin's projections, Sb's p orbital along the axis of Vzz holds 1.42 electrons, and the two across it 1.44 each on average. These counts move charge from anions to cations, so they compare only between sites with like neighbours, and to about 0.03 electron. In our tests an imbalance of under 0.2 electron followed the gradient poorly."]}, "run_times": {"this_property": ["r²SCAN+rVV10 single point with electric field gradients (5 atoms, 288 k-points): 7 s on 4 vCPUs (AMD EPYC).", "r²SCAN+rVV10 single point (5 atoms, 288 k-points): 12 s on 4 vCPUs (AMD EPYC).", "Together these used 76 vCPU-seconds."]}}